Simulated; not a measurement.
{"formula": "Pb2CdTeO6", "space_group": "C2/c", "property": "Bader charges", "method": {"name": "r²SCAN, with Bader's analysis of the density", "program": "our DFT code", "known_error": "In our tests on over 100 crystals, our DFT code's and VASP's mean charges of an element differed by 0.01 e in the median, and by about 0.3 e at most, in perchlorates, where our DFT code's match a calculation with all the electrons."}, "notes": ["A Bader charge is not an oxidation state: in a salt it's usually smaller, and in an alloy it also counts how the atoms share the space.", "Our own script averages the atoms' charges, and gives any maximum of the density on a bond between two like atoms of a non-metal or metalloid to those atoms.", "The values leave out spin–orbit coupling.", "The remaining notes are on the crystal's structure and ground state.", "The gap of an oxide of Zn, Cd, In or tetravalent Sn in r²SCAN is often half the real one."], "structure": {"cell": {"a": 10.112, "b": 5.728, "c": 10.21, "beta": 107.28}, "sites": [["Pb", "8f", 0.1294, 0.2304, 0.6219], ["Cd", "4e", 0, 0.2552, 0.25], ["Te", "4c", 0.25, 0.25, 0], ["O", "8f", 0.0992, 0.1992, 0.0785], ["O", "8f", 0.1553, 0.05, 0.8493], ["O", "8f", 0.1642, 0.4733, 0.3998]], "relaxed_in": "r²SCAN", "starting_structure": "a calculated one from the Open Quantum Materials Database"}, "values": {"mean_charges_e": {"Pb": 1.42, "Cd": 1.39, "Te": 3.39, "O": -1.27}, "mean_basin_volumes_Å3": {"Pb": 20.6, "Cd": 14.0, "Te": 8.5, "O": 12.9}}, "ground_state": {"method": "r²SCAN", "program": "our DFT code", "energy_above_hull_meV_per_atom": 5, "magnetic_order": "none"}, "run_times": {"this_property": ["Our DFT code, r²SCAN single point with Bader charges (20 atoms, 147 k-points): 15 s on 16 vCPUs (AMD EPYC)."]}}